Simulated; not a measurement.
{"series": "Metals at charge +1 in organosilicate glass (SiCOH) with one methyl group to each Si", "what_changes": "the metal", "about": "These values are gathered from the members' own records, and the series may have further members that aren't given here. A pair of members is compared in the methods that have both. The methods disagree on it if two put it in opposite orders, each by more than any stated margin, and it's otherwise too close to tell if one is within that margin. Signs are counted likewise. A percentage is null where the mean size is within the margin. Agreement between methods doesn't show that they're right.", "quantities": [{"quantity": "the barrier to moving 10 Å from the lowest site, in eV", "methods_and_checks": ["Plane-wave PAW DFT, at Γ, as means over one to four periodic amorphous cells. The cells were quenched by a learned potential, or built by bond switching with an assumed chemistry and annealed by one, and then relaxed by DFT. r²SCAN found the structures. The other methods are single points at its lowest sites and its one or two highest tops, and may themselves prefer others. DD-PBE0 is PBE0 with 1/ε∞ of exact exchange. The guest is one added atom, and a charge is the whole cell's. The barriers missed their check, as singly charged ions' barriers in SiO₂ and As₂Se₃ were about a quarter too low, and most other films and charges are unchecked. Cells scatter by about 20%, and barriers over 2.8 eV are usually too high, as lower chains are missed."], "members": [{"member": "Li", "r²SCAN+rVV10": 0.92, "PBEsol": 0.88, "DD-PBE0": 0.88}, {"member": "Na", "note": "r²SCAN's cells give 1.10, 0.49 and 0.70.", "r²SCAN+rVV10": 0.77, "HSE06": 0.75}, {"member": "K", "note": "r²SCAN's cells give 0.69, 0.58 and 0.45.", "r²SCAN": 0.57, "r²SCAN+rVV10": 0.59}, {"member": "Sc", "note": "Some have doubts on their state or path.", "PBEsol": 4.07, "DD-PBE0": 4.46}, {"member": "Ti", "note": "Some have doubts on their state or path.", "r²SCAN": 1.95, "PBEsol": 1.8, "HSE06": 1.88, "DD-PBE0": 2.02}, {"member": "V", "r²SCAN+rVV10": 1.33, "PBEsol": 1.35, "HSE06": 1.22, "DD-PBE0": 1.23}, {"member": "Cr", "note": "Some have doubts on their state or path.", "r²SCAN": 0.87, "r²SCAN+rVV10": 0.9, "HSE06": 0.78}, {"member": "Mn", "r²SCAN+rVV10": 1.07, "DD-PBE0": 1.03}, {"member": "Fe", "r²SCAN": 0.97, "PBEsol": 0.9}, {"member": "Co", "note": "Some have doubts on their state or path.", "r²SCAN+rVV10": 0.92, "PBEsol": 0.78}, {"member": "Ni", "r²SCAN+rVV10": 1.03, "DD-PBE0": 1.08}, {"member": "Cu", "note": "Some have doubts on their state or path.", "r²SCAN": 0.96, "PBEsol": 0.93, "HSE06": 0.84, "DD-PBE0": 0.81}, {"member": "Ga", "note": "r²SCAN's cells give 0.82, 0.76 and 0.74.", "r²SCAN": 0.77, "r²SCAN+rVV10": 0.79, "DD-PBE0": 0.77}, {"member": "Rb", "note": "r²SCAN's cells give 0.61, 0.71 and 0.51.", "r²SCAN+rVV10": 0.62}, {"member": "Y", "note": "Some have doubts on their state or path.", "r²SCAN": 4.68, "r²SCAN+rVV10": 4.67, "PBEsol": 4.38, "HSE06": 4.73, "DD-PBE0": 4.85}, {"member": "Zr", "note": "Some have doubts on their state or path.", "r²SCAN": 3.45, "PBEsol": 3.47, "HSE06": 3.5, "DD-PBE0": 3.5}, {"member": "Nb", "note": "Some have doubts on their state or path.", "PBEsol": 2.52, "HSE06": 2.68, "DD-PBE0": 2.87}, {"member": "Mo", "note": "Some have doubts on their state or path.", "r²SCAN": 1.42, "PBEsol": 1.33, "DD-PBE0": 1.37}, {"member": "Ag", "note": "r²SCAN's cells give 0.99, 0.56 and 0.58. Some have doubts on their state or path.", "PBEsol": 0.66, "HSE06": 0.65, "DD-PBE0": 0.67}, {"member": "In", "r²SCAN": 0.87, "r²SCAN+rVV10": 0.88, "DD-PBE0": 0.83}, {"member": "La", "note": "Some have doubts on their state or path.", "r²SCAN": 3.94, "r²SCAN+rVV10": 3.92, "PBEsol": 3.53, "HSE06": 4.03, "DD-PBE0": 4.2}, {"member": "Ta", "note": "Some have doubts on their state or path.", "r²SCAN": 4.78, "r²SCAN+rVV10": 4.77, "PBEsol": 4.65, "HSE06": 4.89, "DD-PBE0": 4.96}, {"member": "W", "note": "Some have doubts on their state or path.", "r²SCAN+rVV10": 4.9, "PBEsol": 4.56, "HSE06": 5.18, "DD-PBE0": 5.47}, {"member": "Ir", "note": "Some have doubts on their state or path.", "r²SCAN": 2.64, "r²SCAN+rVV10": 2.64, "HSE06": 2.64, "DD-PBE0": 2.76}, {"member": "Tl", "note": "r²SCAN's cells give 0.82, 0.73 and 0.55.", "PBEsol": 0.65, "HSE06": 0.67, "DD-PBE0": 0.65}]}]}